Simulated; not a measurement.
{"formula": "Ti3Sn7O20", "space_group": "Cmmm", "property": "band gap", "method": {"name": "HSE06, without phonons or spin–orbit coupling, but for the values that name the coupling", "program": "dft", "known_error": "In our tests on 25 oxides of early transition metals to which it gave 2 to 4 eV, HSE06 missed the measured gap, mostly an edge of absorption, by 0.4 eV on average, and was usually too wide."}, "notes": ["The change that spin–orbit coupling makes to the gap is from HSE06 made self-consistent with it."], "values": {"band_gap_eV": 3.7, "gap_type": "direct", "valence_top_at": "Γ", "conduction_bottom_at": "Γ", "least_direct_gap_eV": 3.7, "band_gap_with_spin_orbit_eV": 3.71, "least_direct_gap_with_spin_orbit_eV": 3.71}, "structure": {"cell": {"a": 6.657, "b": 6.662, "c": 15.678}, "sites": [["Ti", "2a", 0, 0, 0], ["Ti", "4l", 0, 0.5, 0.2995], ["Sn", "2c", 0.5, 0, 0.5], ["Sn", "4k", 0, 0, 0.1993], ["Sn", "4k", 0, 0, 0.3975], ["Sn", "4l", 0, 0.5, 0.0995], ["O", "4h", 0.1942, 0, 0.5], ["O", "4i", 0, 0.2972, 0], ["O", "8n", 0, 0.3088, 0.2032], ["O", "8n", 0, 0.3092, 0.3955], ["O", "8o", 0.1912, 0, 0.0959], ["O", "8o", 0.2029, 0, 0.2987]], "relaxed_in": "r²SCAN", "starting_structure": "a calculated one from the Materials Project"}, "ground_state": {"method": "r²SCAN", "program": "dft", "energy_above_hull_meV_per_atom": 30, "band_gap_eV": 2.38, "band_gap_with_spin_orbit_eV": 2.38, "magnetic_order": "none"}, "run_times": {"this_property": ["HSE06 single point with band energies (30 atoms, 36 k-points, bands at 5 k-points): 34 s on 16 vCPUs (AMD EPYC).", "HSE06 single point (30 atoms, 16 k-points): 18 s on 16 vCPUs (AMD EPYC).", "HSE06+SOC single point (30 atoms, 16 k-points): 2.4 min on 16 vCPUs (AMD EPYC).", "Together these used 52 vCPU-minutes."]}}